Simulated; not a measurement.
{"formula": "TlF", "space_group": "Pbcm", "property": "effective masses", "method": {"name": "r²SCAN+rVV10 without spin–orbit coupling or phonons, as the bare bands' conductivity masses, averaged over each edge's carriers at 300 K", "program": "The DFT code and BoltzTraP2 26.3.1", "known_error": "In our tests against HSE06 with spin–orbit coupling, r²SCAN's mean masses were 8% off for the electrons of 12 semiconductors and 13% off for the holes of nine, which were mostly too light."}, "notes": ["The layers lie in the bc plane.", "A carrier's mass is the harmonic mean over directions.", "The distance to the next band is the least at one k-point, among the states within 0.1 eV of the edge.", "Spin–orbit coupling on its heavy atoms can change the masses markedly.", "Coordinates of k are in the reciprocal axes of the conventional cell.", "The remaining notes are on the crystal's structure and ground state.", "Without spin–orbit coupling, the gap in r²SCAN+rVV10 of a halide of Tl or Pb is typically about 10% too narrow.", "With spin–orbit coupling a gap in r²SCAN+rVV10 is usually too narrow, so it needn't be nearer the real one than the gap without."], "values": {"electron_mass_mₑ": 0.37, "electron_masses_by_direction_mₑ": {"along c": 0.31, "along b": 0.36, "along a": 0.49}, "electron_mass_within_layers_mₑ": 0.33, "electron_density_of_states_mass_mₑ": 1.0, "effective_density_of_conduction_states_at_300_K_per_cm3": 2.6e+19, "conduction_bottom_at": "near k = (0.5, 0.43, 0.4)", "distance_to_the_next_conduction_band_eV": 0.0, "hole_mass_mₑ": 2.3, "hole_masses_by_direction_mₑ": {"along b": 1.5, "along a": 2.6, "along c": 3.5}, "hole_mass_within_layers_mₑ": 2.1, "hole_density_of_states_mass_mₑ": 5.1, "effective_density_of_valence_states_at_300_K_per_cm3": 2.9e+20, "valence_top_at": "zone-boundary point k = (0, 0.5, 0)", "distance_to_the_next_valence_band_eV": 0.0}, "structure": {"cell": {"a": 6.051, "b": 5.384, "c": 5.022}, "sites": [["Tl", "4d", 0.2384, 0.0132, 0.25], ["F", "4d", 0.3637, 0.5689, 0.25]], "relaxed_in": "r²SCAN+rVV10", "starting_structure": "a measured one from the Crystallography Open Database"}, "ground_state": {"method": "r²SCAN+rVV10", "program": "dft", "energy_above_hull_meV_per_atom": 0, "magnetic_order": "none"}, "notes_on_the_results": {"notes": ["Two bands meet at the valence top.", "The remaining notes are on the crystal's structure and ground state.", "Its volume ends 6% smaller than in the measured structure from which it began. The calculation leaves out thermal and zero-point expansion."]}, "run_times": {"this_property": ["r²SCAN+rVV10 single point with band energies, 2 runs (8 atoms, 54 k-points): 5 s (bands at 1 k-point) and 9 s (bands at 63 k-points) on 4 vCPUs (AMD EPYC).", "r²SCAN+rVV10 single point with band energies, 5 runs (8 atoms, 54 k-points): from 7 s (bands at 247 k-points) to 12 s (bands at 320 k-points) on 16 vCPUs (AMD EPYC), summing to 46 s.", "BoltzTraP2, band interpolation and Boltzmann transport (8 atoms, 8 bands, 791 irreducible k-points): 39 s on 4 vCPUs (AMD EPYC).", "Together these used 16 vCPU-minutes."]}}